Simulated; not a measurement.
{"formula": "CsAlSiO4", "space_group": "Pna2_1", "property": "electronic permittivity and Born charges", "method": {"name": "HSE06 perturbation theory, with the ions held, on the structure from r²SCAN", "program": "dft", "known_error": "In our tests of HSE06 on 19 crystals without moments, the electronic permittivity was typically 2% from the measured one, and at worst 35% too low."}, "notes": ["The indices and the reflectance, at normal incidence, hold well below the gap and above the vibrations, and the polarisability is by Clausius and Mossotti's relation. A single permittivity is a mean over directions, and the single index and the reflectance follow from the mean electronic permittivity. The principal indices are listed lowest first, and the birefringence is their spread.", "Tensors have x along a and y in the plane of a and b, and a Born tensor is that of the atom at its site's listed position, with a row for each direction of the field. An element's sites are numbered in the structure's order.", "The structure's stability wasn't tested in HSE06.", "The remaining notes are on the crystal's structure and ground state.", "The gap in r²SCAN is typically 20 to 30% too narrow, by our tests."], "values": {"electronic_permittivity": 2.46, "refractive_index": 1.57, "principal_refractive_indices": [1.569, 1.569, 1.57], "birefringence": 0.001, "reflectance_below_the_gap": 0.049, "electronic_polarisability_Å3_per_formula_unit": 8.97, "electronic_permittivity_tensor": [[2.46, 0, 0], [0, 2.46, 0], [0, 0, 2.46]], "born_charges_e": [{"site": "Cs", "mean": 1.34, "tensor": [[1.39, 0, 0], [0, 1.29, 0.04], [0, 0.04, 1.32]]}, {"site": "Al", "mean": 2.73, "tensor": [[2.65, 0.19, -0.02], [0.02, 2.78, -0.07], [-0.01, 0.03, 2.77]]}, {"site": "Si", "mean": 3.11, "tensor": [[3.05, -0.22, -0.03], [-0.04, 3.14, 0.05], [-0.01, 0, 3.13]]}, {"site": "O1", "mean": -1.79, "tensor": [[-2.7, 0, 0], [-0.01, -1.29, -0.02], [0, -0.01, -1.38]]}, {"site": "O2", "mean": -1.78, "tensor": [[-1.45, 0.09, -0.03], [0.1, -1.69, 0.51], [-0.03, 0.49, -2.2]]}, {"site": "O3", "mean": -1.82, "tensor": [[-1.49, -0.68, -0.02], [-0.55, -2.6, -0.03], [-0.02, -0.05, -1.37]]}, {"site": "O4", "mean": -1.78, "tensor": [[-1.45, -0.02, 0.1], [0, -1.63, -0.47], [0.11, -0.47, -2.26]]}]}, "measured": ["Measured on CsAlSiO4 (phase not stated): refractive index 1.574 (at 589 nm).", "Measured on CsAlSiO4 (phase not stated): refractive index 1.574 (at 589 nm, optically isotropic)."], "structure": {"cell": {"a": 8.938, "b": 9.445, "c": 5.435}, "sites": [["Cs", "4a", 0.0007, 0.2017, 0], ["Al", "4a", 0.1833, 0.5842, -0.0087], ["Si", "4a", 0.19, 0.4154, 0.491], ["O", "4a", 0.0099, 0.4116, 0.4908], ["O", "4a", 0.2483, 1.0132, 0.7661], ["O", "4a", 0.2474, 0.7563, 0.9552], ["O", "4a", 0.2481, 0.9808, 0.2486]], "relaxed_in": "r²SCAN", "starting_structure": "a measured one from the Crystallography Open Database"}, "ground_state": {"method": "r²SCAN", "program": "dft", "energy_above_hull_meV_per_atom": 0, "magnetic_order": "none"}, "run_times": {"this_property": ["HSE06 single point (28 atoms, 8 k-points): 24 s on 16 vCPUs (AMD EPYC).", "HSE06 DFPT permittivity and Born charges with their ground state (28 atoms, 8 k-points, further k-points of its own for the field's response): 89 s on 16 vCPUs (AMD EPYC).", "Together these used 30 vCPU-minutes."]}}